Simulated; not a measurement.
{"formula": "CoCuGa2", "space_group": "P4/mmm", "property": "orbital make-up of the electronic states", "method": {"name": "r²SCAN, with Löwdin's projections of the states", "program": "our DFT code", "known_error": "In our tests on 61 crystals, our DFT code and VASP agreed within 0.05 eV on a centre and 1 point on a share nine times in ten, but another choice of orbitals often changes a share by 10 to 60% of itself, and typically moves a centre by 0.1 eV, or by 0.3 for an early metal's d and 0.7 for a metal's p."}, "notes": ["Our DFT code projects the states on free atoms' orbitals, made orthogonal by Löwdin's method, and our own script averages over energy, so counts and shares are approximate.", "A shell's centre is the mean energy of the middle 80% of its filled states, over all its element's atoms, and its marks are the means around their 10% and 90% points. Its count includes its share of the bonds, so a formally empty shell has one too.", "Energies are from the Fermi level, and states are counted down to −12 eV, or −17 for Ga 4s and Ga 4p. A shell may have gaps between its marks, so its centre is a mean and needn't be a level. Weight in a distant band can pull a mark far out, and the centre too.", "Densities of states are of both spins, and are converged to about 5%, except beside narrow peaks and in dips. Those at the Fermi level are averaged over about 0.1 eV, so beside a steep edge they take in its tail.", "The rest of the states lies in shells that aren't named, such as most elements' outer s, or in no orbital, as between the atoms. Most metals' empty p shells aren't projected on, so their neighbours' counts and shares take in part of that weight.", "The remaining notes are on the crystal's structure and ground state.", "r²SCAN puts the magnetic metals Cr, Fe and Co too low in energy beside many of their compounds, so one that has been made can seem unstable, most of all where that element is among its competing phases.", "r²SCAN can give a metal moments that are too large, or that the real one lacks, and can choose the wrong order."], "values": {"filled_shells": {"Co 3d": {"electrons_per_atom": 8.0, "centre_eV": -2.0, "lower_mark_eV": -4.0, "upper_mark_eV": -0.8}, "Cu 3d": {"electrons_per_atom": 9.7, "centre_eV": -3.97, "lower_mark_eV": -5.1, "upper_mark_eV": -2.8}, "Ga 4s": {"electrons_per_atom": 1.1, "centre_eV": -7.78, "lower_mark_eV": -11.0, "upper_mark_eV": -3.0}, "Ga 4p": {"electrons_per_atom": 2.4, "centre_eV": -4.71, "lower_mark_eV": -9.4, "upper_mark_eV": -1.2}}, "states_at_the_fermi_level_per_eV_per_atom": 0.24, "mean_states_per_eV_per_atom_in_ranges_from_the_fermi_level": {"−1.5 to 0 eV": 0.65, "−0.3 to 0 eV": 0.25, "0 to 0.3 eV": 0.29, "0 to 1.5 eV": 0.32}, "shares_at_the_fermi_level_percent": {"Co 3d": 36, "Ga 4p": 34, "Ga 4s": 11, "Cu 3d": 9, "the rest": 10}, "states_at_the_fermi_level_per_eV_per_atom_of_its_element": {"Co 3d": 0.34, "Cu 3d": 0.083, "Ga 4s": 0.052, "Ga 4p": 0.16}}, "structure": {"cell": {"a": 2.962, "c": 5.676}, "sites": [["Co", "1a", 0, 0, 0], ["Cu", "1b", 0, 0, 0.5], ["Ga", "2h", 0.5, 0.5, 0.2366]], "relaxed_in": "r²SCAN", "starting_structure": "a calculated one from the Alexandria database"}, "ground_state": {"method": "r²SCAN", "program": "our DFT code", "energy_above_hull_meV_per_atom": 78, "magnetic_order": "antiferromagnetic"}, "notes_on_the_results": {"notes": ["Within 1.5 eV of the Fermi level the density of states, per eV and atom and averaged over about 0.1 eV, is highest (1.08) at the lower end of that range. Within 1.5 eV of the Fermi level it is lowest (0.19) at +0.70 eV."]}, "run_times": {"this_property": ["Our DFT code, r²SCAN single point with density of states (8 atoms, 432 k-points, 2,904-point k-mesh for the density of states, spin-polarised): 12 s on 16 vCPUs (AMD EPYC)."]}}